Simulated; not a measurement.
{"formula": "SrSnTa2O7", "space_group": "I-4m2", "property": "Bader charges", "method": {"name": "r²SCAN, with Bader's analysis of the density", "program": "our DFT code", "known_error": "In our tests on over 100 crystals, our DFT code's and VASP's mean charges of an element differed by 0.01 e in the median, and by about 0.3 e at most, in perchlorates, where our DFT code's match a calculation with all the electrons."}, "notes": ["Sites are numbered by element in the order of the structure's list, and are given only where an element's atoms differ by 0.05 e or more.", "A Bader charge is not an oxidation state: in a salt it's usually smaller, and in an alloy it also counts how the atoms share the space.", "Our own script averages the atoms' charges, and gives any maximum of the density on a bond between two like atoms of a non-metal or metalloid to those atoms.", "The values leave out spin–orbit coupling."], "values": {"mean_charges_e": {"Sr": 1.64, "Sn": 1.5, "Ta": 3.03, "O": -1.32}, "charges_of_unlike_sites_e": {"O1": -1.38, "O2": -1.27, "O3": -1.32, "O4": -1.32}, "mean_basin_volumes_Å3": {"Sr": 15.4, "Sn": 25.1, "Ta": 9.1, "O": 15.0}}, "structure": {"cell": {"a": 3.952, "c": 20.946}, "sites": [["Sr", "2a", 0, 0, 0], ["Sn", "2c", 0, 0.5, 0.25], ["Ta", "4e", 0, 0, 0.4007], ["O", "2b", 0, 0, 0.5], ["O", "4e", 0, 0, 0.3099], ["O", "4f", 0, 0.5, 0.0915], ["O", "4f", 0, 0.5, 0.5879]], "relaxed_in": "r²SCAN", "starting_structure": "a calculated one from the Alexandria database"}, "ground_state": {"method": "r²SCAN", "program": "our DFT code", "energy_above_hull_meV_per_atom": 126, "magnetic_order": "none"}, "notes_on_the_results": {"notes": ["The remaining notes are on the crystal's structure and ground state.", "At its size, the gap in r²SCAN is typically 20 to 40% too narrow, by our tests, and can be under half the real one."]}, "run_times": {"this_property": ["Our DFT code, r²SCAN single point with Bader charges (11 atoms, 256 k-points): 22 s on 4 vCPUs (AMD EPYC)."]}}